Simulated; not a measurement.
{"formula": "La4Pd2N", "space_group": "C2/m", "property": "electric field gradients and quadrupole couplings", "method": {"name": "r²SCAN", "program": "dft", "known_error": "In our tests on 74 crystals, none a known magnet or with a U, 83 quadrupole couplings lay typically 10% from the measured ones, but small ones can be far off, and in four salts with nearly degenerate d orbitals Fe's Mössbauer splittings were mostly 1.6 to 3 times too large."}, "notes": ["The gradients are for atoms at rest. Vzz is the tensor's principal value of largest size. A coupling is the size of eQVzz/h, for the isotope's tabulated quadrupole moment Q (Stone, IAEA, INDC(NDS)-0833, 2021). A site's number counts its element's sites in the structure's order.", "The gradients are those of the magnetic state, whose order, uneven filling of the orbitals or slight distortion can give a site a gradient or an asymmetry that the structure's symmetry forbids. Where it makes a site's atoms differ, the largest is given. An NQR line leaves out the hyperfine field of that order, which would split it."], "caution": "Some of these results are doubtful; see the notes after them.", "values": {"sites": {"La1": {"Vzz_1e21_V_per_m2": -12.8, "asymmetry": 0.07, "isotope": "139La", "quadrupole_coupling_size_MHz": 64.0, "highest_NQR_line_MHz": 13.7}, "La2": {"Vzz_1e21_V_per_m2": 16.7, "asymmetry": 0.05, "isotope": "139La", "quadrupole_coupling_size_MHz": 83.4, "highest_NQR_line_MHz": 17.9}, "Pd": {"Vzz_1e21_V_per_m2": null}, "N": {"Vzz_1e21_V_per_m2": -0.37, "asymmetry": 0.03, "Vzz_axis": "at 13° to its shortest bond (to La)", "isotope": "14N", "quadrupole_coupling_size_MHz": 0.183, "highest_NQR_line_MHz": 0.139}}}, "structure": {"cell": {"a": 13.338, "b": 3.875, "c": 8.387, "beta": 125.38}, "sites": [["La", "4i", 0.0858, 0, 0.3674], ["La", "4i", 0.3488, 0, 0.9353], ["Pd", "4i", 0.3734, 0, 0.3154], ["N", "2a", 0, 0, 0]], "relaxed_in": "r²SCAN", "starting_structure": "a calculated one from the Alexandria database"}, "ground_state": {"method": "r²SCAN", "program": "dft", "energy_above_hull_meV_per_atom": 40, "magnetic_order": "antiferromagnetic", "kind_of_order_is_decided_in_this_method": false}, "notes_on_the_results": {"notes": ["In 10²¹ V/m², Vzz comes out as −8.2 (asymmetry 0.25) at Pd. That isn't given as a value, since it's what is left of large parts that cancel, on which our codes have disagreed.", "By Löwdin's projections, N's p orbital along the axis of Vzz holds 1.37 electrons, and the two across it 1.36 each on average. These counts move charge from anions to cations, so they compare only between sites with like neighbours, and to about 0.03 electron. In our tests an imbalance of under 0.2 electron followed the gradient poorly.", "At La1 and La2, a coarser mesh of k-points may change the gradient by up to a quarter, or by 0.04 × 10²¹ V/m² where it is small.", "The remaining notes are on the crystal's structure and ground state.", "The magnetic order is undecided, since the lowest states are too close to rank with confidence. Only some starts reach its moments, and DFT often gives such a metal moments that the real one lacks, so this one's may not be real."]}, "run_times": {"this_property": ["r²SCAN single point with electric field gradients, 2 runs (14 atoms, spin-polarised): 41 s (264 k-points) and 84 s (528 k-points) on 16 vCPUs (AMD EPYC).", "r²SCAN single point (14 atoms, 270 k-points, spin-polarised): 72 s on 16 vCPUs (AMD EPYC).", "Together these used 53 vCPU-minutes."]}}